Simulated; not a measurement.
{"series": "A free film of polar orthorhombic (Pca2₁) Hf0.5Zr0.5O2 with (101) faces, 8 layers of cations thick, at its crystal's own lattice, with n × (H2O taken up) on each face of the cell", "what_changes": "the number n", "about": "These values are gathered from the members' own records, and the series may have further members that aren't given here. A pair of members is compared in the methods that have both. The methods disagree on it if two put it in opposite orders, each by more than any stated margin, and it's otherwise too close to tell if one is within that margin. Signs are counted likewise. A percentage is null where the mean size is within the margin. Agreement between methods doesn't show that they're right.", "quantities": [{"quantity": "the film's energy over the compound's usual crystal, against free H2O at 0 K, in meV per cation", "methods_and_checks": ["Single points, in VASP unless another code is named, on r²SCAN+rVV10 structures that the learned potential PET-MAD searched, at 0 K with static nuclei. One-shot HSE06 is HSE06's energy and levels on r²SCAN+rVV10's orbitals, without self-consistency. r²SCAN+rVV10's adsorption energies of water, with no vibrations, against 10 heats measured on oxides' powders: 39% off on average (our mark is 25%), and 10 are too large in size; the changes between them are 59% off (mark 50%), and 26 of 33 go the right way. This missed our marks. r²SCAN+rVV10's adsorption energies of water and ammonia, with no vibrations, against 6 from thermal desorption off single faces of TiO2 and MgO: 24% off on average (our mark is 25%), and 5 are too large in size; the changes between them are 40% off (mark 50%), and 6 of 6 go the right way. This met our marks. r²SCAN+rVV10's surface energies with water, against 7 measured on powders: 62% off on average (our mark is 25%), and 0 are too large in size; the changes between them are 92% off (mark 50%), and 13 of 17 go the right way. This missed our marks. A search with twice the effort, from another seed, found a lower form, by over 0.02 J/m², in 3 of 34 films with an ending or moved ions that keep their phase. The largest gain was 0.09 J/m², or 8% of their mean surface energy. The records give the forms so found, but a film with no such start may have missed as much."], "members": [{"member": "n = 1", "note": "A film that we count as having left this phase is 0.08 J/m² lower in r²SCAN+rVV10. Its faces have over 11 μC/cm² of uncancelled charge. The bare film that its change counts from is only metastable, 0.21 J/m² over one that has left the phase, in r²SCAN+rVV10.", "r²SCAN+rVV10": 367.2, "r²SCAN": 322.7, "PBEsol": 304.7, "LDA": 319.1, "one-shot HSE06": 304.0}, {"member": "n = 2", "note": "A film that we count as having left this phase is 0.34 J/m² lower in r²SCAN+rVV10. Its faces have over 11 μC/cm² of uncancelled charge. Any faces with which it leaves its phase are passed over, so its faces needn't be those that it has at other thicknesses. The bare film that its change counts from is only metastable, 0.21 J/m² over one that has left the phase, in r²SCAN+rVV10.", "r²SCAN+rVV10": 196.8, "r²SCAN": 170.6, "PBEsol": 151.0, "LDA": 117.3, "one-shot HSE06": 174.6}, {"member": "n = 3", "note": "A film that we count as having left this phase is 0.30 J/m² lower in r²SCAN+rVV10. Its faces have over 11 μC/cm² of uncancelled charge. Any faces with which it leaves its phase are passed over, so its faces needn't be those that it has at other thicknesses. The bare film that its change counts from is only metastable, 0.21 J/m² over one that has left the phase, in r²SCAN+rVV10. Some of its molecules are on no cation, and its levels depend on how those are turned, so they aren't compared.", "r²SCAN+rVV10": 53.0, "r²SCAN": 46.2, "PBEsol": 35.2, "LDA": -45.7, "one-shot HSE06": 76.5}, {"member": "n = 4", "note": "A film that we count as having left this phase is 0.30 J/m² lower in r²SCAN+rVV10. Its faces have over 11 μC/cm² of uncancelled charge. The first empty level of the film lies so near the vacuum's that it may be a state of the vacuum. Any faces with which it leaves its phase are passed over, so its faces needn't be those that it has at other thicknesses. The bare film that its change counts from is only metastable, 0.21 J/m² over one that has left the phase, in r²SCAN+rVV10. Some of its molecules are on no cation, and its levels depend on how those are turned, so they aren't compared.", "r²SCAN+rVV10": -53.8, "r²SCAN": -45.8, "PBEsol": -68.4, "LDA": -195.6, "one-shot HSE06": 0.8}, {"member": "n = 5", "note": "Its faces have over 11 μC/cm² of uncancelled charge. The bare film that its change counts from is only metastable, 0.21 J/m² over one that has left the phase, in r²SCAN+rVV10. Some of its molecules are on no cation, and its levels depend on how those are turned, so they aren't compared.", "r²SCAN+rVV10": -154.2, "r²SCAN": -129.9, "PBEsol": -163.0, "LDA": -335.6, "one-shot HSE06": -65.1}], "agreement": {"margin": 3.0, "all methods": {"on_each_member's_sign": {"agree": 3, "disagree": 1, "too_close_to_tell": 1}, "on_each_pair's_order": {"agree": 10, "disagree": 0}}, "r²SCAN against r²SCAN+rVV10": {"on_each_member's_sign": {"agree": 5, "disagree": 0}, "on_each_pair's_order": {"agree": 10, "disagree": 0}, "mean_difference": -9.04, "mean_absolute_difference_as_percent_of_the_mean_size": 13.3, "mean_absolute_difference_in_changes_between_members_as_percent_of_their_mean_size": 13.3}, "PBEsol against r²SCAN+rVV10": {"on_each_member's_sign": {"agree": 5, "disagree": 0}, "on_each_pair's_order": {"agree": 10, "disagree": 0}, "mean_difference": -29.9, "mean_absolute_difference_as_percent_of_the_mean_size": 18.1, "mean_absolute_difference_in_changes_between_members_as_percent_of_their_mean_size": 10.7}, "LDA against r²SCAN+rVV10": {"on_each_member's_sign": {"agree": 4, "disagree": 1}, "on_each_pair's_order": {"agree": 10, "disagree": 0}, "mean_difference": -110.0, "mean_absolute_difference_as_percent_of_the_mean_size": 66.6, "mean_absolute_difference_in_changes_between_members_as_percent_of_their_mean_size": 25.4}, "one-shot HSE06 against r²SCAN+rVV10": {"on_each_member's_sign": {"agree": 4, "disagree": 0, "too_close_to_tell": 1}, "on_each_pair's_order": {"agree": 10, "disagree": 0}, "mean_difference": 16.4, "mean_absolute_difference_as_percent_of_the_mean_size": 30.6, "mean_absolute_difference_in_changes_between_members_as_percent_of_their_mean_size": 29.5}}}, {"quantity": "the film's gap, in eV", "methods_and_checks": ["Single points, in VASP unless another code is named, on r²SCAN+rVV10 structures that the learned potential PET-MAD searched, at 0 K with static nuclei. One-shot HSE06 is HSE06's energy and levels on r²SCAN+rVV10's orbitals, without self-consistency. The crystals' ionisation energies in HSE06, one-shot or self-consistent, against 9 from photoemission on oxides and GaN: 7% off on average (our mark is 10%), and 3 are too large in size; the changes between them are 71% off (mark 50%), and 24 of 27 go the right way. This missed our marks. A search with twice the effort, from another seed, found a lower form, by over 0.02 J/m², in 3 of 34 films with an ending or moved ions that keep their phase. The largest gain was 0.09 J/m², or 8% of their mean surface energy. The records give the forms so found, but a film with no such start may have missed as much. With hydrogen on the faces, the levels depend on which of several nearly tied arrangements is lowest. In 33 of our first 94 watered films with several forms, those within 0.1 eV of each other differed by over 0.5 eV in the vacuum's step, and by up to 1.9 eV, or 30% of an ionisation energy. One-shot gaps are wider than self-consistent ones by 10% in TiO2, 32% in CeO2, and within 5% of them in our other compounds that had both."], "members": [{"member": "n = 1", "note": "A film that we count as having left this phase is 0.08 J/m² lower in r²SCAN+rVV10. Its faces have over 11 μC/cm² of uncancelled charge. The bare film that its change counts from is only metastable, 0.21 J/m² over one that has left the phase, in r²SCAN+rVV10.", "r²SCAN+rVV10": 3.35, "one-shot HSE06": 4.6}, {"member": "n = 2", "note": "A film that we count as having left this phase is 0.34 J/m² lower in r²SCAN+rVV10. Its faces have over 11 μC/cm² of uncancelled charge. Any faces with which it leaves its phase are passed over, so its faces needn't be those that it has at other thicknesses. The bare film that its change counts from is only metastable, 0.21 J/m² over one that has left the phase, in r²SCAN+rVV10.", "r²SCAN+rVV10": 3.3, "one-shot HSE06": 4.46}, {"member": "n = 3", "note": "A film that we count as having left this phase is 0.30 J/m² lower in r²SCAN+rVV10. Its faces have over 11 μC/cm² of uncancelled charge. Any faces with which it leaves its phase are passed over, so its faces needn't be those that it has at other thicknesses. The bare film that its change counts from is only metastable, 0.21 J/m² over one that has left the phase, in r²SCAN+rVV10. Some of its molecules are on no cation, and its levels depend on how those are turned, so they aren't compared."}, {"member": "n = 4", "note": "A film that we count as having left this phase is 0.30 J/m² lower in r²SCAN+rVV10. Its faces have over 11 μC/cm² of uncancelled charge. The first empty level of the film lies so near the vacuum's that it may be a state of the vacuum. Any faces with which it leaves its phase are passed over, so its faces needn't be those that it has at other thicknesses. The bare film that its change counts from is only metastable, 0.21 J/m² over one that has left the phase, in r²SCAN+rVV10. Some of its molecules are on no cation, and its levels depend on how those are turned, so they aren't compared."}, {"member": "n = 5", "note": "Its faces have over 11 μC/cm² of uncancelled charge. The bare film that its change counts from is only metastable, 0.21 J/m² over one that has left the phase, in r²SCAN+rVV10. Some of its molecules are on no cation, and its levels depend on how those are turned, so they aren't compared."}], "agreement": {"margin": 0.05, "one-shot HSE06 against r²SCAN+rVV10": {"on_each_member's_sign": {"agree": 2, "disagree": 0}, "on_each_pair's_order": {"agree": 0, "disagree": 0, "too_close_to_tell": 1}, "mean_difference": 1.2, "mean_absolute_difference_as_percent_of_the_mean_size": 36.2, "mean_absolute_difference_in_changes_between_members_as_percent_of_their_mean_size": 180.0}}}, {"quantity": "the energy of the change from the bare film, against free H2O at 0 K, in eV for each (H2O taken up)", "methods_and_checks": ["Single points, in VASP unless another code is named, on r²SCAN+rVV10 structures that the learned potential PET-MAD searched, at 0 K with static nuclei. One-shot HSE06 is HSE06's energy and levels on r²SCAN+rVV10's orbitals, without self-consistency. r²SCAN+rVV10's adsorption energies of water, with no vibrations, against 10 heats measured on oxides' powders: 39% off on average (our mark is 25%), and 10 are too large in size; the changes between them are 59% off (mark 50%), and 26 of 33 go the right way. This missed our marks. r²SCAN+rVV10's adsorption energies of water and ammonia, with no vibrations, against 6 from thermal desorption off single faces of TiO2 and MgO: 24% off on average (our mark is 25%), and 5 are too large in size; the changes between them are 40% off (mark 50%), and 6 of 6 go the right way. This met our marks. r²SCAN+rVV10's surface energies with water, against 7 measured on powders: 62% off on average (our mark is 25%), and 0 are too large in size; the changes between them are 92% off (mark 50%), and 13 of 17 go the right way. This missed our marks. A search with twice the effort, from another seed, found a lower form, by over 0.02 J/m², in 3 of 34 films with an ending or moved ions that keep their phase. The largest gain was 0.09 J/m², or 8% of their mean surface energy. The records give the forms so found, but a film with no such start may have missed as much."], "members": [{"member": "n = 1", "note": "A film that we count as having left this phase is 0.08 J/m² lower in r²SCAN+rVV10. Its faces have over 11 μC/cm² of uncancelled charge. The bare film that its change counts from is only metastable, 0.21 J/m² over one that has left the phase, in r²SCAN+rVV10.", "r²SCAN+rVV10": -2.442, "r²SCAN": -2.337, "PBEsol": -2.212, "LDA": -2.516, "one-shot HSE06": -2.239}, {"member": "n = 2", "note": "A film that we count as having left this phase is 0.34 J/m² lower in r²SCAN+rVV10. Its faces have over 11 μC/cm² of uncancelled charge. Any faces with which it leaves its phase are passed over, so its faces needn't be those that it has at other thicknesses. The bare film that its change counts from is only metastable, 0.21 J/m² over one that has left the phase, in r²SCAN+rVV10.", "r²SCAN+rVV10": -1.902, "r²SCAN": -1.777, "PBEsol": -1.721, "LDA": -2.065, "one-shot HSE06": -1.637}, {"member": "n = 3", "note": "A film that we count as having left this phase is 0.30 J/m² lower in r²SCAN+rVV10. Its faces have over 11 μC/cm² of uncancelled charge. Any faces with which it leaves its phase are passed over, so its faces needn't be those that it has at other thicknesses. The bare film that its change counts from is only metastable, 0.21 J/m² over one that has left the phase, in r²SCAN+rVV10. Some of its molecules are on no cation, and its levels depend on how those are turned, so they aren't compared.", "r²SCAN+rVV10": -1.652, "r²SCAN": -1.516, "PBEsol": -1.456, "LDA": -1.811, "one-shot HSE06": -1.353}, {"member": "n = 4", "note": "A film that we count as having left this phase is 0.30 J/m² lower in r²SCAN+rVV10. Its faces have over 11 μC/cm² of uncancelled charge. The first empty level of the film lies so near the vacuum's that it may be a state of the vacuum. Any faces with which it leaves its phase are passed over, so its faces needn't be those that it has at other thicknesses. The bare film that its change counts from is only metastable, 0.21 J/m² over one that has left the phase, in r²SCAN+rVV10. Some of its molecules are on no cation, and its levels depend on how those are turned, so they aren't compared.", "r²SCAN+rVV10": -1.452, "r²SCAN": -1.321, "PBEsol": -1.299, "LDA": -1.658, "one-shot HSE06": -1.166}, {"member": "n = 5", "note": "Its faces have over 11 μC/cm² of uncancelled charge. The bare film that its change counts from is only metastable, 0.21 J/m² over one that has left the phase, in r²SCAN+rVV10. Some of its molecules are on no cation, and its levels depend on how those are turned, so they aren't compared.", "r²SCAN+rVV10": -1.323, "r²SCAN": -1.192, "PBEsol": -1.191, "LDA": -1.551, "one-shot HSE06": -1.038}], "agreement": {"margin": 0.03, "all methods": {"on_each_member's_sign": {"agree": 5, "disagree": 0}, "on_each_pair's_order": {"agree": 10, "disagree": 0}}, "r²SCAN against r²SCAN+rVV10": {"on_each_member's_sign": {"agree": 5, "disagree": 0}, "on_each_pair's_order": {"agree": 10, "disagree": 0}, "mean_difference": 0.126, "mean_absolute_difference_as_percent_of_the_mean_size": 7.2, "mean_absolute_difference_in_changes_between_members_as_percent_of_their_mean_size": 2.5}, "PBEsol against r²SCAN+rVV10": {"on_each_member's_sign": {"agree": 5, "disagree": 0}, "on_each_pair's_order": {"agree": 10, "disagree": 0}, "mean_difference": 0.178, "mean_absolute_difference_as_percent_of_the_mean_size": 10.2, "mean_absolute_difference_in_changes_between_members_as_percent_of_their_mean_size": 8.9}, "LDA against r²SCAN+rVV10": {"on_each_member's_sign": {"agree": 5, "disagree": 0}, "on_each_pair's_order": {"agree": 10, "disagree": 0}, "mean_difference": -0.166, "mean_absolute_difference_as_percent_of_the_mean_size": 9.5, "mean_absolute_difference_in_changes_between_members_as_percent_of_their_mean_size": 13.2}, "one-shot HSE06 against r²SCAN+rVV10": {"on_each_member's_sign": {"agree": 5, "disagree": 0}, "on_each_pair's_order": {"agree": 10, "disagree": 0}, "mean_difference": 0.268, "mean_absolute_difference_as_percent_of_the_mean_size": 15.3, "mean_absolute_difference_in_changes_between_members_as_percent_of_their_mean_size": 7.9}}}, {"quantity": "the vacuum's level beside the polarisation's negative face, over that beside its positive one, in eV", "methods_and_checks": ["Single points, in VASP unless another code is named, on r²SCAN+rVV10 structures that the learned potential PET-MAD searched, at 0 K with static nuclei. One-shot HSE06 is HSE06's energy and levels on r²SCAN+rVV10's orbitals, without self-consistency. It hasn't been checked against measurements. A search with twice the effort, from another seed, found a lower form, by over 0.02 J/m², in 3 of 34 films with an ending or moved ions that keep their phase. The largest gain was 0.09 J/m², or 8% of their mean surface energy. The records give the forms so found, but a film with no such start may have missed as much. With hydrogen on the faces, the levels depend on which of several nearly tied arrangements is lowest. In 33 of our first 94 watered films with several forms, those within 0.1 eV of each other differed by over 0.5 eV in the vacuum's step, and by up to 1.9 eV, or 30% of an ionisation energy."], "members": [{"member": "n = 1", "note": "A film that we count as having left this phase is 0.08 J/m² lower in r²SCAN+rVV10. Its faces have over 11 μC/cm² of uncancelled charge. The bare film that its change counts from is only metastable, 0.21 J/m² over one that has left the phase, in r²SCAN+rVV10.", "r²SCAN+rVV10": 1.9, "r²SCAN": 1.91, "PBEsol": 1.71, "LDA": 1.69}, {"member": "n = 2", "note": "A film that we count as having left this phase is 0.34 J/m² lower in r²SCAN+rVV10. Its faces have over 11 μC/cm² of uncancelled charge. Any faces with which it leaves its phase are passed over, so its faces needn't be those that it has at other thicknesses. The bare film that its change counts from is only metastable, 0.21 J/m² over one that has left the phase, in r²SCAN+rVV10.", "r²SCAN+rVV10": 2.2, "r²SCAN": 2.2, "PBEsol": 2.02, "LDA": 2.04}], "agreement": {"margin": 0.05, "all methods": {"on_each_member's_sign": {"agree": 2, "disagree": 0}, "on_each_pair's_order": {"agree": 1, "disagree": 0}}, "r²SCAN against r²SCAN+rVV10": {"on_each_member's_sign": {"agree": 2, "disagree": 0}, "on_each_pair's_order": {"agree": 1, "disagree": 0}, "mean_difference": 0.005, "mean_absolute_difference_as_percent_of_the_mean_size": 0.2, "mean_absolute_difference_in_changes_between_members_as_percent_of_their_mean_size": 3.3}, "PBEsol against r²SCAN+rVV10": {"on_each_member's_sign": {"agree": 2, "disagree": 0}, "on_each_pair's_order": {"agree": 1, "disagree": 0}, "mean_difference": -0.185, "mean_absolute_difference_as_percent_of_the_mean_size": 9.0, "mean_absolute_difference_in_changes_between_members_as_percent_of_their_mean_size": 3.3}, "LDA against r²SCAN+rVV10": {"on_each_member's_sign": {"agree": 2, "disagree": 0}, "on_each_pair's_order": {"agree": 1, "disagree": 0}, "mean_difference": -0.185, "mean_absolute_difference_as_percent_of_the_mean_size": 9.0, "mean_absolute_difference_in_changes_between_members_as_percent_of_their_mean_size": 16.7}}}, {"quantity": "the polar shift in the film's middle, as a percentage of the crystal's", "methods_and_checks": ["Single points, in VASP unless another code is named, on r²SCAN+rVV10 structures that the learned potential PET-MAD searched, at 0 K with static nuclei. One-shot HSE06 is HSE06's energy and levels on r²SCAN+rVV10's orbitals, without self-consistency. It hasn't been checked against measurements. A search with twice the effort, from another seed, found a lower form, by over 0.02 J/m², in 3 of 34 films with an ending or moved ions that keep their phase. The largest gain was 0.09 J/m², or 8% of their mean surface energy. The records give the forms so found, but a film with no such start may have missed as much. With hydrogen on the faces, the levels depend on which of several nearly tied arrangements is lowest. In 33 of our first 94 watered films with several forms, those within 0.1 eV of each other differed by over 0.5 eV in the vacuum's step, and by up to 1.9 eV, or 30% of an ionisation energy."], "members": [{"member": "n = 1", "note": "A film that we count as having left this phase is 0.08 J/m² lower in r²SCAN+rVV10. Its faces have over 11 μC/cm² of uncancelled charge. The bare film that its change counts from is only metastable, 0.21 J/m² over one that has left the phase, in r²SCAN+rVV10.", "r²SCAN+rVV10": 49.0}, {"member": "n = 2", "note": "A film that we count as having left this phase is 0.34 J/m² lower in r²SCAN+rVV10. Its faces have over 11 μC/cm² of uncancelled charge. Any faces with which it leaves its phase are passed over, so its faces needn't be those that it has at other thicknesses. The bare film that its change counts from is only metastable, 0.21 J/m² over one that has left the phase, in r²SCAN+rVV10.", "r²SCAN+rVV10": 51.0}, {"member": "n = 3", "note": "A film that we count as having left this phase is 0.30 J/m² lower in r²SCAN+rVV10. Its faces have over 11 μC/cm² of uncancelled charge. Any faces with which it leaves its phase are passed over, so its faces needn't be those that it has at other thicknesses. The bare film that its change counts from is only metastable, 0.21 J/m² over one that has left the phase, in r²SCAN+rVV10. Some of its molecules are on no cation, and its levels depend on how those are turned, so they aren't compared.", "r²SCAN+rVV10": 55.0}, {"member": "n = 4", "note": "A film that we count as having left this phase is 0.30 J/m² lower in r²SCAN+rVV10. Its faces have over 11 μC/cm² of uncancelled charge. The first empty level of the film lies so near the vacuum's that it may be a state of the vacuum. Any faces with which it leaves its phase are passed over, so its faces needn't be those that it has at other thicknesses. The bare film that its change counts from is only metastable, 0.21 J/m² over one that has left the phase, in r²SCAN+rVV10. Some of its molecules are on no cation, and its levels depend on how those are turned, so they aren't compared.", "r²SCAN+rVV10": 58.0}, {"member": "n = 5", "note": "Its faces have over 11 μC/cm² of uncancelled charge. The bare film that its change counts from is only metastable, 0.21 J/m² over one that has left the phase, in r²SCAN+rVV10. Some of its molecules are on no cation, and its levels depend on how those are turned, so they aren't compared.", "r²SCAN+rVV10": 58.0}]}]}